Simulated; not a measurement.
{"molecule": "SOI2", "what": "The cross section and rate for the ionisation of diiodooxosulfur by electrons, with its polarisability, in the gas", "formula": "I2OS", "about": "Each species is calculated as one molecule in vacuum, in its lowest form found. Molecules are chosen to fill series, and some have never been made.", "series": ["The ions of MOI2, in the gas", "The ions of S(O)X2, in the gas", "The ions of SOₙI2, in the gas", "The ions of SOIₙ, in the gas"], "method": {"structure": "The lowest form found of the neutral, a singlet, from starts that the learned potential OrbMol-v2 proposed. It was relaxed in ωB97X-D3(BJ), in PySCF.", "cross_section": "The binary-encounter-Bethe (BEB) model of Kim and Rudd (Phys. Rev. A 50, 3954), a formula with no fitted constant, on the binding and kinetic energies of Hartree–Fock orbitals from PySCF 2.15.1. Those are in def2-TZVP. The level with the largest share (86%) of the orbital that ωB97X-D3(BJ)'s ion lacks is moved to ωB97M-V's vertical ionisation energy, as is any that lies above that, and the others keep Hartree–Fock's energies, which are often too deep. The rates depend strongly on those levels, so they're rougher than the peak. It's the total over all the ions that a collision gives, but leaves out excitation followed by autoionisation. Orbitals of like energies are listed together. Atoms beyond Ne have that basis uncontracted, and SBKJC core potentials, after Huo and Kim (Chem. Phys. Lett. 319, 576). Ionisation from those cores is left out.", "on_G₀W₀'s_levels": "The same sum, on ωB97X-D3(BJ)'s orbitals in that basis, with their binding energies from PySCF's G₀W₀ (density-fitted, by analytic continuation), and with no level moved. Each estimates a band of the photoelectron spectrum, without spin–orbit coupling, though beyond about 20 eV a real band often breaks up into satellites. Levels that DFT puts deeper than 40 eV only keep DFT's energies, and are marked so. A level's make-up is Löwdin's, in the free atoms' orbitals.", "dipole_and_polarisability": "ωB97M-V without its VV10 term, in PySCF, with all electrons in x2c-TZVPPall and diffuse functions. The polarisability is the electronic part alone, from the dipole in small static fields."}, "checks_against_measurements": ["On 13 measured peak cross sections of main-group molecules (etchants, CO2 and halides of Si, Ga, Ge and Sn), BEB on Hartree–Fock's levels is off by a mean of 1.54 Å² (20.6%), and it misses the limits that were set beforehand (20% in values, 50% in their differences, and 85% of those with the right sign). Its mean signed error is -9.8%, and its largest is 3.71 Å². Its differences between related molecules are 38% off, and 10 of the 11 that are clearly not zero have the right sign. On those 13, BEB on G₀W₀'s levels is off by 22.7%, and misses the limits too. On 7 more (alcohols, oxides of nitrogen and C2H2), which are too few to judge, the two are off by 12.5% and 20.6%, or 16.1% and 19.5% with a rough value for SiMe4.", "The rates, and the cross sections away from the peak, aren't checked.", "On 240 measured photoelectron bands up to 20 eV, of 50 small closed-shell molecules with no metal (matched in order), G₀W₀ is off by a mean of 0.24 eV (1.6%) and at most 1.0 eV, which passes the limit of 3% that was set beforehand. On 58 measured first bands of closed shells, many with heavy atoms, G₀W₀ is off by a mean of 0.15 eV (1.3%) and at most 0.5 eV, which passes the limit of 3% that was set beforehand. Radicals' aren't checked.", "On 16 measured polarisabilities (of hydrides, halides, three metallocenes and OsO4), ωB97M-V is off by a mean of 0.31 Å³ (3.6%), which passes the limit of 6% that was set beforehand, as do its trends. It had no case like this one, so this counts as unchecked."], "vertical_ionisation_energy_eV": {"ωB97M-V": 9.55, "PBE0-D3(BJ)": 9.49, "r²SCAN-D4": 9.4, "B2GP-PLYP-D3(BJ)": 9.7, "CCSD(T)": 9.59}, "Hartree–Fock_orbitals_[binding_eV,kinetic_eV,electrons]": [[10.2, 14.7, 2], [10.3, 24.2, 2, "moved to the ionisation energy"], [10.7, 16.3, 2], [11.3, 17.3, 2], [12.2, 22.6, 2], [12.2, 33.7, 2], [17.1, 34.9, 2], [17.1, 42.8, 4], [22.7, 25.1, 2], [25.0, 11.0, 2], [27.7, 19.8, 2], [38.9, 60.2, 2], [560.2, 794.5, 2]], "BEB_cross_section_Å²": {"10 eV": 0.0769, "12 eV": 1.06, "15 eV": 3.4, "20 eV": 6.66, "30 eV": 10.7, "50 eV": 13.6, "70 eV": 13.8, "100 eV": 13.0, "200 eV": 9.86, "500 eV": 5.59, "1000 eV": 3.34}, "its_peak": {"eV": 64, "Å²": 13.9}, "BEB_rate_coefficient_for_Maxwellian_electrons_m³_per_s": {"kT = 2 eV": {"value": 5.5e-16, "with_the_methods'_highest_and_lowest_ionisation_energies": [5.3e-16, 5.7e-16]}, "kT = 3 eV": {"value": 4.2e-15, "with_the_methods'_highest_and_lowest_ionisation_energies": [4.1e-15, 4.3e-15]}, "kT = 5 eV": {"value": 2.5e-14, "with_the_methods'_highest_and_lowest_ionisation_energies": [2.4e-14, 2.5e-14]}, "kT = 10 eV": {"value": 1.1e-13, "with_the_methods'_highest_and_lowest_ionisation_energies": [1.1e-13, 1.1e-13]}}, "on_G₀W₀'s_levels": {"G₀W₀_levels_[binding_eV,kinetic_eV,electrons,make-up]": [[9.8, 14.8, 2, "99% I 5p"], [9.9, 27.9, 2, "57% I 5p, 20% O 2p"], [10.2, 17.6, 2, "94% I 5p"], [10.7, 19.2, 2, "87% I 5p"], [11.4, 23.8, 2, "72% I 5p, 21% O 2p"], [11.4, 35.1, 2, "51% I 5p, 40% O 2p"], [15.2, 45.2, 2, "51% O 2p, 32% S 3p"], [15.5, 31.3, 2, "38% S 3p, 35% O 2p"], [15.5, 40.4, 2, "45% O 2p, 29% S 3p"], [19.9, 25.7, 2, "47% I 5s, 25% S 3s"], [21.8, 11.1, 2, "88% I 5s"], [23.8, 20.5, 2, "44% I 5s, 25% S 3s"], [32.9, 58.1, 2, "56% O 2s, 23% S 3s"], [524.0, 793.8, 2, "100% O 1s", "DFT's"]], "BEB_cross_section_Å²": {"10 eV": 0.0662, "12 eV": 1.43, "15 eV": 3.94, "20 eV": 7.58, "30 eV": 12.1, "50 eV": 15.1, "70 eV": 15.3, "100 eV": 14.3, "200 eV": 10.8, "500 eV": 6.08, "1000 eV": 3.62}, "its_peak": {"eV": 62, "Å²": 15.4}, "BEB_rate_coefficient_for_Maxwellian_electrons_m³_per_s": {"kT = 2 eV": 6.7e-16, "kT = 3 eV": 4.9e-15, "kT = 5 eV": 2.8e-14, "kT = 10 eV": 1.3e-13}, "agreement": "Its first level, at 9.77 eV, is within 1% of ωB97M-V's vertical ionisation energy without its spin–orbit shift. Its peak is 11% above that on Hartree–Fock's levels, and its rate at kT = 3 eV is 19% above theirs."}, "in_ωB97M-V": {"dipole_moment_D": 1.64, "mean_polarisability_Å³": 15.3}, "atoms_in_ωB97X-D3(BJ)_Å": "S 0.000 0.000 0.000; O -0.858 0.819 0.833; I 0.213 1.086 -2.172; I 2.301 0.312 0.741", "run_times": ["ωB97X-D3(BJ) relaxations of a neutral species, with its vibrations, and its single points in four functionals and with spin–orbit coupling, and its ions at that structure, its Hartree–Fock orbitals and its dipole in small fields, in PySCF (4 atoms): 626 s on 4 vCPUs (AMD EPYC).", "ωB97X-D3(BJ) single points of a neutral and its cation, with the neutral's Hartree–Fock orbitals and G0W0 levels, in PySCF (4 atoms): 70 s on 4 vCPUs (AMD EPYC)."]}